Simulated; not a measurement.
{"formula": "K2NaRhF6", "space_group": "Fm-3m", "property": "phonon spectrum", "method": {"name": "harmonic phonons by finite displacements in r²SCAN", "program": "Our DFT code for the forces and phonopy 4.13 for the interpolation, with our own scripts for the force constants and sums", "known_error": "In our tests of r²SCAN, 11 of 136 crystals with a measured structure had an imaginary mode, and in 7 crystals whose lowest mode was at 20i to 73i cm⁻¹, VASP's lay within 9 cm⁻¹ of it."}, "notes": ["The force constants are from frozen waves at 6 distinct wavevectors, on a superlattice that is at least 16 Å across.", "The LO–TO splitting is from Born charges and ε∞ found by perturbation theory in our DFT code with r²SCAN.", "The optical frequencies at Γ are without the shift of the longitudinal modes.", "The zone's boundary is listed only where a wave doubles the cell.", "The dispersion's lines are in the reciprocal axes of the conventional cell, and run from Γ up to the wave that doubles the primitive cell. A point with * is interpolated, which is least sure for the lowest branches, and can make a real mode imaginary. At ζ = 0 the longitudinal modes have their shift for that direction.", "A negative frequency is an imaginary one.", "The remaining notes are on the crystal's structure and ground state.", "In our tests on compounds of Rh, Ir, Pd, Pt or Au with oxygen or a halogen, the gap in r²SCAN was typically 30 to 50% narrower than HSE06's, which may itself be too wide."], "caution": "Some of these results are doubtful; see the notes after them.", "structure": {"cell": {"a": 8.329}, "sites": [["K", "8c", 0.25, 0.25, 0.25], ["Na", "4a", 0, 0, 0], ["Rh", "4b", 0.5, 0.5, 0.5], ["F", "24e", 0.2626, 0, 0]], "relaxed_in": "r²SCAN", "starting_structure": "a measured one from the Crystallography Open Database"}, "values": {"has_imaginary_modes": true, "most_imaginary_frequency_cm-1": -48, "most_imaginary_at": "Γ", "highest_frequency_cm-1": 597, "optical_frequencies_at_gamma_cm-1": [-48, -48, -48, 97, 97, 97, 104, 104, 104, 203, 203, 203, 203, 203, 203, 234, 234, 234, 289, 289, 289, 522, 522, 541, 541, 541, 572], "highest_longitudinal_frequency_at_gamma_cm-1": 597, "frequencies_at_zone_boundary_cm-1": {"X": [-44, 72, 72, 81, 83, 83, 94, 94, 106, 106, 113, 146, 164, 164, 208, 208, 209, 218, 218, 228, 228, 292, 292, 305, 522, 543, 543, 551, 551, 566], "L": [46, 62, 62, 79, 79, 94, 94, 103, 104, 104, 108, 127, 182, 182, 194, 201, 215, 215, 246, 246, 257, 257, 270, 277, 528, 528, 535, 535, 575, 595]}, "dispersion_cm-1": {"(ζ, 0, 0)": {"ζ = 0": [-48, -48, -48, 0, 0, 0, 97, 97, 104, 104, 104, 142, 203, 203, 203, 203, 203, 203, 234, 234, 258, 289, 289, 290, 522, 522, 541, 541, 572, 597], "ζ = 1/2": [-46, 43, 43, 53, 53, 93, 93, 93, 93, 104, 104, 155, 181, 181, 206, 211, 211, 211, 231, 231, 245, 276, 291, 291, 522, 532, 542, 542, 571, 582], "ζ = 1": [-44, 72, 72, 81, 83, 83, 94, 94, 106, 106, 113, 146, 164, 164, 208, 208, 209, 218, 218, 228, 228, 292, 292, 305, 522, 543, 543, 551, 551, 566]}, "(ζ, ζ, 0)": {"ζ = 0": [-48, -48, -48, 0, 0, 0, 97, 97, 104, 104, 104, 142, 203, 203, 203, 203, 203, 203, 234, 234, 258, 289, 289, 290, 522, 522, 541, 541, 572, 597], "ζ = 1/2": [49, 57, 58, 62, 80, 91, 94, 95, 102, 104, 112, 130, 177, 191, 197, 201, 214, 215, 227, 245, 256, 257, 276, 295, 527, 528, 535, 544, 572, 586], "ζ = 1": [-44, 72, 72, 81, 83, 83, 94, 94, 106, 106, 113, 146, 164, 164, 208, 208, 209, 218, 218, 228, 228, 292, 292, 305, 522, 543, 543, 551, 551, 566]}, "(ζ, ζ, ζ)": {"ζ = 0": [-48, -48, -48, 0, 0, 0, 97, 97, 104, 104, 104, 142, 203, 203, 203, 203, 203, 203, 234, 234, 258, 289, 289, 290, 522, 522, 541, 541, 572, 597], "ζ = 1/4*": [-14, 22, 22, 53, 53, 73, 100, 100, 102, 103, 103, 136, 189, 189, 199, 204, 213, 213, 236, 236, 263, 277, 277, 283, 526, 526, 537, 537, 574, 595], "ζ = 1/2": [46, 62, 62, 79, 79, 94, 94, 103, 104, 104, 108, 127, 182, 182, 194, 201, 215, 215, 246, 246, 257, 257, 270, 277, 528, 528, 535, 535, 575, 595]}}, "density_of_states": {"bin_width_cm-1": 40, "percent_of_modes": [2, 11, 23, 3, 8, 19, 7, 6, 0, 0, 0, 0, 0, 13, 7], "percent_imaginary": 1.6}, "mean_frequency_cm-1": null, "zero_point_energy_meV_per_atom": null, "vibrational_entropy_J_per_K_mol_atoms": null, "isochoric_heat_capacity_J_per_K_mol_atoms": null}, "ground_state": {"method": "r²SCAN", "program": "our DFT code", "energy_above_hull_meV_per_atom": 0, "magnetic_order": "none"}, "notes_on_the_results": {"notes": ["There are imaginary modes at 3 of the 6 wavevectors that were calculated. The lowest calculated mode is 48i cm⁻¹ at Γ. It has 100% of its kinetic energy on F. F moves furthest. So the crystal would distort at 0 K, unless zero-point motion prevents it. Heat can make such a structure stable, which harmonic phonons can't show.", "The sums over the modes don't count as values, since they need every mode to be real. With every imaginary mode, which is 1.6% of all, taken as a real one of the same size, the sums over the zone give a mean frequency of 235 cm⁻¹, a zero-point energy of 43.8 meV per atom, and at 298 K an entropy of 30.7 and a heat capacity of 21.7 J/(K·mol of atoms). The lowest gap in the spectrum runs from 155 to 164 cm⁻¹."]}, "run_times": {"this_property": ["Our DFT code, r²SCAN single point, 5 runs (10 atoms, 128 k-points): 8 to 22 s each on 4 vCPUs (AMD EPYC), summing to 91 s.", "Our DFT code, r²SCAN single point, 20 runs: from 11 s (20 atoms, 64 k-points) to 30 s (40 atoms, 32 k-points) on 16 vCPUs, summing to 6.7 min.", "Our DFT code, r²SCAN DFPT permittivity and Born charges with their ground state (10 atoms, 5×5×5 k-mesh, further k-points of its own for the field's response): 17 s on 4 vCPUs (AMD EPYC).", "phonopy, phonon spectrum and thermal properties from given force constants (10 atoms): 2 s on 4 vCPUs (AMD EPYC).", "phonopy, phonon density of states from given force constants (10 atoms): 2 s on 4 vCPUs (AMD EPYC).", "phonopy, phonon dispersion from given force constants (10 atoms): 2 s on 4 vCPUs (AMD EPYC).", "Together these used 1.9 vCPU-hours."]}}